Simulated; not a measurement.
{"material": "amorphous Hf₀.₈Si₀.₂O₁.₇₁N₀.₁₉ on GaN", "family": "amorphous insulators on GaN and silicon carbide", "design": {"channel": "GaN", "host": "Hf", "guest": "Si", "share": 0.2, "nitrogen": 0.1}, "what": "one cell of amorphous Hf₀.₈Si₀.₂O₁.₇₁N₀.₁₉", "formula": "Hf28N6O61Si7", "method": "Quenched from the melt with the learned potential PET-MAD, which also gave the vibrations, and relaxed with its cell in r²SCAN (our DFT code). The gap with vibrations is from one snapshot, so its difference from the gap at rest is noisy. A gap is at Γ. It passes over one filled level for every 20 anions, and up to as many empty ones that are spread over fewer than ten atoms. The optical permittivity is from r²SCAN in VASP.", "check_against_measurements": {"summary": "Barriers for holes were compared with 18 photoemission values from three groups, mostly of simple oxides on GaN. A change of insulator within one group's values was 0.63 eV off, against 1.03 eV for predicting no change, but among the metal oxides alone it was hardly better than predicting no change. Barriers for electrons failed the same check (1.6 eV off, no better than no change), and oxynitrides, the interface's own dipole and the other properties are unchecked.", "properties": {"barrier for holes": {"bar": "missed, with an error in a change of 0.63 eV, where 0.5 was allowed and predicting no change gives 1.03", "least_change_taken_as_resolved": "0.65 eV"}}, "failed": {"barrier for electrons": "an error in a change of 1.63 eV, against a bar of 0.50 and 1.60 for predicting no change"}}, "known_limit": "Against 12 measured cases on GaN and SiC, ten of this method's conduction edges were within about 0.8 eV, as often high as low. MgO's was about 3 eV too low, and that of an oxide of Al and Ti 1.5 eV too high. So a change in the barrier for electrons between insulators was no better than predicting none.", "caveats": ["By our own rule, a cell is partly crystallised if its cations' strongest Bragg peak is over half a perfect crystal's. Glassy ones have 0.15 to 0.4 of it, and some lie between.", "The hybrid's gaps of these glasses can miss those of real films by about 2 eV either way. Silica's is 9.9 eV against a measured 8.9 (Afanas'ev and Stesmans, 2000), and MgO's barriers on GaN are 2.3 eV for holes and 0.1 for electrons, against a measured 1.2 and 2.8 (Supardan and colleagues, 2019)."], "quench_ps": 14.1, "partly_crystallised": false, "density_g_cm3": 7.697, "optical_permittivity_zz": 3.891, "gap_ev": {"r2scan": 4.116, "hse06": 5.019, "dielectric_dependent_pbe0": 5.826, "dielectric_dependent_pbe0_with_vibrations": 5.888}, "cations": {"Hf": {"anions_around": 6.179, "median_bond_angstrom": 2.108}, "Si": {"anions_around": 4.0, "median_bond_angstrom": 1.635}}, "largest_force_left_ev_angstrom": 0.042, "structure_from_learned_potential": {"lattice_angstrom": [[11.03, 0.0, 0.0], [0.0, 11.03, 0.0], [0.0, 0.0, 11.03]], "sites_fractional": [["Hf", 0.7756, 0.4099, 0.004], ["O", 0.1181, 0.0533, 0.656], ["Hf", 0.7571, 0.5036, 0.5168], ["O", 0.5709, 0.4579, 0.4778], ["Si", 0.5164, 0.121, 0.1718], ["O", 0.9897, 0.2274, 0.265], ["O", 0.2999, 0.6631, 0.8489], ["Hf", 0.2812, 0.0512, 0.3454], ["O", 0.8203, 0.0541, 0.7965], ["O", 0.6515, 0.3923, 0.1423], ["O", 0.8997, 0.2795, 0.6235], ["Hf", 0.7838, 0.6601, 0.7614], ["O", 0.6772, 0.9084, 0.2897], ["O", 0.3656, 0.5564, 0.0986], ["O", 0.5413, 0.2104, 0.4535], ["Hf", 0.1716, 0.2236, 0.6213], ["Hf", 0.1083, 0.7903, 0.2353], ["Hf", 0.9266, 0.5829, 0.2633], ["Hf", 0.9962, 0.6369, 0.9824], ["Hf", 0.6411, 0.0544, 0.4151], ["O", 0.0946, 0.2535, 0.4648], ["O", 0.812, 0.0971, 0.4387], ["O", 0.2912, 0.7417, 0.2228], ["O", 0.6418, 0.0722, 0.6124], ["Si", 0.9549, 0.1806, 0.1296], ["O", 0.221, 0.8398, 0.6886], ["O", 0.0796, 0.1458, 0.058], ["O", 0.4489, 0.489, 0.7406], ["O", 0.6606, 0.6808, 0.5705], ["Hf", 0.9081, 0.2451, 0.4341], ["O", 0.3308, 0.3838, 0.9287], ["Si", 0.3096, 0.7274, 0.7152], ["Hf", 0.9279, 0.9124, 0.7693], ["Hf", 0.1876, 0.277, 0.976], ["O", 0.5009, 0.7552, 0.0493], ["O", 0.1855, 0.9635, 0.2014], ["O", 0.4481, 0.0384, 0.2768], ["Hf", 0.4646, 0.1845, 0.6214], ["Hf", 0.6081, 0.3406, 0.3282], ["O", 0.5599, 0.9003, 0.4906], ["Hf", 0.7585, 0.1955, 0.7179], ["O", 0.5656, 0.8925, 0.8654], ["N", 0.9289, 0.7491, 0.8533], ["Hf", 0.6502, 0.7608, 0.4017], ["O", 0.8231, 0.3138, 0.8413], ["O", 0.122, 0.4275, 0.6396], ["N", 0.239, 0.4946, 0.3845], ["O", 0.8762, 0.0595, 0.1274], ["Si", 0.1513, 0.9268, 0.5914], ["Hf", 0.1118, 0.5526, 0.4972], ["O", 0.0985, 0.5171, 0.8717], ["O", 0.2843, 0.1211, 0.9498], ["N", 0.0318, 0.7002, 0.4033], ["O", 0.4668, 0.439, 0.2598], ["O", 0.1082, 0.2877, 0.8109], ["Hf", 0.1484, 0.3474, 0.2947], ["O", 0.867, 0.5258, 0.8756], ["O", 0.1376, 0.7862, 0.038], ["O", 0.8108, 0.8216, 0.468], ["Hf", 0.4734, 0.4086, 0.0714], ["Hf", 0.324, 0.7226, 0.0338], ["O", 0.084, 0.6071, 0.1726], ["N", 0.6741, 0.4984, 0.6923], ["O", 0.3072, 0.1331, 0.5203], ["O", 0.2718, 0.6105, 0.6275], ["O", 0.6361, 0.1636, 0.2499], ["O", 0.2558, 0.2095, 0.2822], ["O", 0.4497, 0.7564, 0.6762], ["Hf", 0.3655, 0.586, 0.2923], ["O", 0.4432, 0.0306, 0.7245], ["Hf", 0.2609, 0.4649, 0.7746], ["Hf", 0.9638, 0.4139, 0.7589], ["O", 0.205, 0.9184, 0.4569], ["Hf", 0.4384, 0.0266, 0.9088], ["N", 0.7753, 0.3631, 0.3991], ["Hf", 0.507, 0.584, 0.5893], ["O", 0.5953, 0.4289, 0.9258], ["O", 0.9272, 0.7587, 0.1636], ["O", 0.0494, 0.9705, 0.8844], ["Hf", 0.8209, 0.9044, 0.1805], ["O", 0.8666, 0.5412, 0.096], ["O", 0.9079, 0.5472, 0.6264], ["Si", 0.9524, 0.8276, 0.4457], ["O", 0.4813, 0.6684, 0.4088], ["O", 0.0079, 0.8713, 0.5838], ["O", 0.149, 0.3731, 0.1193], ["N", 0.5803, 0.2657, 0.744], ["O", 0.9994, 0.4557, 0.3801], ["O", 0.4441, 0.2393, 0.1224], ["O", 0.3257, 0.302, 0.6822], ["Hf", 0.5869, 0.9015, 0.6751], ["O", 0.9761, 0.9136, 0.327], ["O", 0.8856, 0.2887, 0.0656], ["Hf", 0.1654, 0.9801, 0.0113], ["O", 0.7618, 0.6142, 0.3558], ["O", 0.5457, 0.047, 0.0506], ["O", 0.7252, 0.8473, 0.0435], ["Si", 0.6155, 0.7921, 0.9665], ["O", 0.7539, 0.84, 0.7107], ["O", 0.6581, 0.677, 0.8868], ["Si", 0.5784, 0.4146, 0.7773], ["O", 0.3262, 0.8971, 0.9552]]}, "structure_after_r2scan": {"lattice_angstrom": [[10.966, 0.14, -0.206], [0.14, 11.444, -0.089], [-0.206, -0.089, 10.758]], "sites_fractional": [["Hf", 0.7757, 0.4083, 0.9981], ["O", 0.135, 0.0606, 0.6628], ["Hf", 0.7588, 0.5079, 0.5086], ["O", 0.5732, 0.4635, 0.4681], ["Si", 0.5201, 0.1244, 0.1723], ["O", 0.9803, 0.2275, 0.2587], ["O", 0.308, 0.6656, 0.8528], ["Hf", 0.2804, 0.0577, 0.3445], ["O", 0.8247, 0.0594, 0.7817], ["O", 0.6544, 0.3928, 0.1437], ["O", 0.9324, 0.271, 0.6248], ["Hf", 0.7732, 0.6621, 0.763], ["O", 0.6891, 0.911, 0.2985], ["O", 0.3755, 0.5618, 0.0947], ["O", 0.5409, 0.2118, 0.4528], ["Hf", 0.1673, 0.2269, 0.6253], ["Hf", 0.1104, 0.7904, 0.2372], ["Hf", 0.9299, 0.59, 0.2599], ["Hf", 0.9974, 0.6326, 0.9782], ["Hf", 0.6377, 0.0536, 0.4206], ["O", 0.0993, 0.2552, 0.4567], ["O", 0.8045, 0.112, 0.4756], ["O", 0.2905, 0.7372, 0.2305], ["O", 0.6278, 0.067, 0.6156], ["Si", 0.9477, 0.1746, 0.1204], ["O", 0.2277, 0.8449, 0.6968], ["O", 0.0736, 0.1478, 0.0485], ["O", 0.4467, 0.4836, 0.7275], ["O", 0.665, 0.6815, 0.5707], ["Hf", 0.9103, 0.2425, 0.4328], ["O", 0.3313, 0.3802, 0.9349], ["Si", 0.3083, 0.7263, 0.7164], ["Hf", 0.9157, 0.9045, 0.7656], ["Hf", 0.1943, 0.27, 0.9848], ["O", 0.5029, 0.7595, 0.0658], ["O", 0.1782, 0.9613, 0.2061], ["O", 0.451, 0.0478, 0.2783], ["Hf", 0.4644, 0.1858, 0.6233], ["Hf", 0.6065, 0.3362, 0.3297], ["O", 0.558, 0.8981, 0.4873], ["Hf", 0.7708, 0.1945, 0.6952], ["O", 0.5453, 0.8789, 0.8676], ["N", 0.926, 0.7436, 0.8464], ["Hf", 0.6532, 0.763, 0.403], ["O", 0.8249, 0.322, 0.8227], ["O", 0.129, 0.4255, 0.6378], ["N", 0.2423, 0.4903, 0.3843], ["O", 0.886, 0.0495, 0.124], ["Si", 0.1584, 0.9348, 0.5991], ["Hf", 0.1162, 0.5524, 0.4992], ["O", 0.1027, 0.5243, 0.8663], ["O", 0.2796, 0.1114, 0.9587], ["N", 0.0386, 0.7026, 0.409], ["O", 0.4599, 0.4308, 0.258], ["O", 0.1143, 0.2958, 0.8186], ["Hf", 0.1473, 0.3468, 0.2951], ["O", 0.8671, 0.5267, 0.873], ["O", 0.1348, 0.7884, 0.0406], ["O", 0.8168, 0.8146, 0.484], ["Hf", 0.4762, 0.4092, 0.0687], ["Hf", 0.3247, 0.7264, 0.039], ["O", 0.0864, 0.6131, 0.168], ["N", 0.6701, 0.5091, 0.6898], ["O", 0.3075, 0.1422, 0.5142], ["O", 0.2592, 0.6162, 0.6286], ["O", 0.6444, 0.1595, 0.2536], ["O", 0.2461, 0.2039, 0.2636], ["O", 0.4464, 0.7513, 0.6702], ["Hf", 0.3654, 0.5798, 0.2911], ["O", 0.4391, 0.0376, 0.7309], ["Hf", 0.2641, 0.4616, 0.7771], ["Hf", 0.9675, 0.4169, 0.7565], ["O", 0.2096, 0.9298, 0.4618], ["Hf", 0.4287, 0.016, 0.9147], ["N", 0.7761, 0.3595, 0.4084], ["Hf", 0.511, 0.5874, 0.5863], ["O", 0.5954, 0.4268, 0.919], ["O", 0.9224, 0.7571, 0.1634], ["O", 0.0397, 0.9603, 0.8819], ["Hf", 0.8237, 0.9053, 0.1802], ["O", 0.8717, 0.5302, 0.096], ["O", 0.9107, 0.5393, 0.6215], ["Si", 0.9562, 0.8251, 0.4529], ["O", 0.4863, 0.6671, 0.4032], ["O", 0.0143, 0.8823, 0.5899], ["O", 0.1354, 0.3742, 0.1156], ["N", 0.5946, 0.2747, 0.7229], ["O", 0.0014, 0.4613, 0.3725], ["O", 0.4519, 0.2423, 0.1212], ["O", 0.3248, 0.2948, 0.693], ["Hf", 0.5711, 0.9052, 0.6771], ["O", 0.9704, 0.9092, 0.3332], ["O", 0.8629, 0.27, 0.0531], ["Hf", 0.158, 0.9789, 0.0142], ["O", 0.7643, 0.6178, 0.3519], ["O", 0.5467, 0.0466, 0.0513], ["O", 0.7214, 0.853, 0.0399], ["Si", 0.6088, 0.7891, 0.9723], ["O", 0.7363, 0.8427, 0.7243], ["O", 0.6553, 0.675, 0.8959], ["Si", 0.5829, 0.4156, 0.7654], ["O", 0.3189, 0.8944, 0.9658]]}, "run_times": ["r²SCAN and HSE06 on the channel's crystal in our DFT code (4 atoms): 11 s on 16 vCPUs (Intel Xeon).", "melt, quench and vibrations of the glass with PET-MAD, 6 runs (102 atoms): 1,653 to 2,771 s each on 4 vCPUs (AMD EPYC).", "r²SCAN relaxation of the glass in our DFT code, 6 runs (102 atoms): 158 to 763 s each on 16 vCPUs (AMD EPYC, Intel Xeon).", "levels of the glass in our DFT code, once with HSE06 and twice with dielectric-dependent PBE0, 6 runs (102 atoms): 410 to 1,127 s each on 16 vCPUs (AMD EPYC, Intel Xeon).", "melt and quench of the insulator on the channel with PET-MAD, 10 runs (287 atoms): 682 to 1,958 s each on 16 vCPUs (AMD EPYC, Intel Xeon).", "r²SCAN relaxation of the stack in our DFT code, 10 runs (377 atoms): 469 to 1,076 s each on 16 vCPUs (AMD EPYC, Intel Xeon)."]}